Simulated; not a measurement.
{"formula": "Zr4TiZn", "space_group": "Cmmm", "property": "Bader charges", "method": {"name": "r²SCAN, with Bader's analysis of an all-electron density by linearised augmented plane waves (LAPW), on the structure that was relaxed by PAW", "program": "The DFT code, after a first analysis in the DFT code", "known_error": "LAPW is used since a first analysis by PAW showed a very flat density between the atoms. There a small change of the density can create, remove or multiply the electrons outside the atoms, and the DFT code warns that even a small error or strain can change an atom's charge by over 1 e. We give no figure for LAPW's own error, and these values are for one functional, one volume and one k-mesh, and for its default basis. A larger basis can still change or remove a faint maximum."}, "notes": ["Sites are numbered by element in the order of the structure's list, and are given only where an element's atoms differ by 0.05 e or more.", "A Bader charge is not an oxidation state: in a salt it's usually smaller, and in an alloy it also counts how the atoms share the space.", "Our own script averages the atoms' charges, and gives any maximum of the density on a bond between two like atoms of a non-metal or metalloid to those atoms.", "Electrons between the atoms, as in an electride, count as an atom's unless the density has a maximum there.", "The remaining notes are on the crystal's structure and ground state.", "r²SCAN can give a metal moments that are too large, or that the real one lacks, and can choose the wrong order."], "values": {"mean_charges_e": {"Zr": 0.41, "Ti": -0.02, "Zn": -1.38}, "charges_of_unlike_sites_e": {"Zr1": 0.44, "Zr2": 0.37}, "mean_basin_volumes_Å3": {"Zr": 20.8, "Ti": 18.5, "Zn": 23.0}, "electrons_outside_the_atoms_per_formula_unit": 0.22}, "structure": {"cell": {"a": 4.668, "b": 11.551, "c": 4.665}, "sites": [["Zr", "4i", 0, 0.3399, 0], ["Zr", "4j", 0, 0.1575, 0.5], ["Ti", "2a", 0, 0, 0], ["Zn", "2c", 0.5, 0, 0.5]], "relaxed_in": "r²SCAN", "starting_structure": "a calculated one from the Alexandria database"}, "ground_state": {"method": "r²SCAN", "program": "dft", "energy_above_hull_meV_per_atom": 50, "magnetic_order": "ferromagnetic"}, "notes_on_the_results": {"notes": ["The density has maxima away from the nuclei, whose 0.22 electrons per formula unit belong to no atom.", "Those maxima are faint: on the way to a nearby nucleus the density falls by at most 0.04%. The charges of a formula unit's atoms add up to the electrons outside the atoms, and so depend on them too.", "A run by PAW on the same build, with a cutoff of 700 eV, has 0.21 electrons per formula unit outside the atoms, and the same charges within 0.01 e.", "The LAPW run was spin-polarised, and its cell of 6 atoms ended with an absolute magnetisation of 3.28 μB, for the first analysis's 3.28."]}, "run_times": {"this_property": ["r²SCAN single point with Bader charges (6 atoms, 864 k-points, spin-polarised): 17 s on 16 vCPUs (AMD EPYC).", "r²SCAN all-electron LAPW single point with Bader charges (6 atoms, 864 k-points, spin-polarised): 12 min on 4 vCPUs (Intel Xeon).", "r²SCAN single point with Bader charges (6 atoms, 864 k-points, spin-polarised, 700 eV cutoff): 41 s on 4 vCPUs (Intel Xeon).", "Together these used 55 vCPU-minutes."]}}